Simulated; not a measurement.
{"formula": "MgCoRhGe", "space_group": "F-43m", "property": "magnetic ground state among collinear orders", "method": {"name": "r²SCAN", "program": "dft", "known_error": "On metals of V to Ni other than oxides and halides in our tests, it told rightly whether a magnet has a net moment or is an antiferromagnet in 82 of 96, made strong magnets' net moments 14% too large on average, and gave moments to 13 of 22 that have no magnetic order. Its competing phases and elements may have used any of our builds. Put on one zero, their energies agreed within 0.13 meV per atom in nine of ten, but about one magnetic run in fifty ended in another state."}, "notes": ["The moments are spins alone, and a site's is that within a sphere whose radius is about 0.4 of its atom's shortest bond.", "r²SCAN puts the magnetic metals Cr, Fe and Co too low in energy beside many of their compounds, so one that has been made can seem unstable, most of all where that element is among its competing phases.", "Plain r²SCAN's moments in the antiferromagnetic metals that we tested were about right where the measured ones are large, but 1 to 2 μB too high where those are about 2 μB or less. Plain r²SCAN also gives moments, small or large, to many metals that have no magnetic order."], "caution": "Some of these results are doubtful; see the notes after them.", "values": {"magnetic_order": "antiferromagnetic", "kind_of_order_is_decided_in_this_method": true, "net_moment_μB_per_formula_unit": 0.0, "site_moments_μB": {"Co": [1.26, -1.26]}, "list_of_orders": [{"order": "spins opposed in 2/3 of the Co–Co pairs at 4.21 Å and none at 5.96 Å", "energy_meV_per_magnetic_atom": -93}, {"order": "the ground state's order (spins opposed in 2/3 of the Co–Co pairs at 4.21 Å and 1/3 at 5.96 Å)", "energy_meV_per_magnetic_atom": -90}, {"order": "parallel spins (1.0 μB on Co)", "energy_meV_per_magnetic_atom": 0}, {"order": "spins opposed in half of the Co–Co pairs at 4.21 Å and all at 5.96 Å", "energy_meV_per_magnetic_atom": 26}]}, "structure": {"cell": {"a": 5.966}, "sites": [["Mg", "4a", 0, 0, 0], ["Co", "4c", 0.25, 0.25, 0.25], ["Rh", "4d", 0.75, 0.75, 0.75], ["Ge", "4b", 0.5, 0.5, 0.5]], "relaxed_in": "r²SCAN", "starting_structure": "a calculated one from the Open Quantum Materials Database"}, "ground_state": {"method": "r²SCAN", "program": "dft", "energy_above_hull_meV_per_atom": 126}, "notes_on_the_results": {"notes": ["By their coarse meshes of k-points, the list's energies can be several meV off.", "Spins are opposed in 2/3 of the Co–Co pairs at 4.22 Å and in 1/3 at 5.97 Å.", "This is the lowest state found from five collinear starts. The list's distances and energies, per Co, are from rougher runs with fewer k-points, on the structure relaxed from parallel spins. With the two compared states relaxed and with the full k-points, this state lies 100 meV per Co below parallel spins. The order that is lowest in the list ends 4.6 meV per Co above this one. The list leaves out the state without moments, which lies at +55.", "In its magnetic order, a distortion strains the crystal by up to 1.4%, which is averaged out in the structure that is given."]}}